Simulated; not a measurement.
{"material": "amorphous Al₀.₆Hf₀.₄O₁.₄₆N₀.₁₆ on 4H-SiC", "family": "amorphous insulators on GaN and silicon carbide", "design": {"channel": "4H-SiC", "host": "Al", "guest": "Hf", "share": 0.4, "nitrogen": 0.1}, "what": "one cell of amorphous Al₀.₆Hf₀.₄O₁.₄₆N₀.₁₆", "formula": "Al27Hf18N7O66", "method": "Quenched from the melt with the learned potential PET-MAD, which also gave the vibrations, and relaxed with its cell in r²SCAN (our DFT code). The gap with vibrations is from one snapshot, so its difference from the gap at rest is noisy. A gap is at Γ. It passes over one filled level for every 20 anions, and up to as many empty ones that are spread over fewer than ten atoms. The optical permittivity is from r²SCAN in VASP.", "check_against_measurements": {"summary": "Barriers for holes were compared with 18 photoemission values from three groups, mostly of simple oxides on GaN. A change of insulator within one group's values was 0.63 eV off, against 1.03 eV for predicting no change, but among the metal oxides alone it was hardly better than predicting no change. Barriers for electrons failed the same check (1.6 eV off, no better than no change), and oxynitrides, the interface's own dipole and the other properties are unchecked.", "properties": {"barrier for holes": {"bar": "missed, with an error in a change of 0.63 eV, where 0.5 was allowed and predicting no change gives 1.03", "least_change_taken_as_resolved": "0.65 eV"}}, "failed": {"barrier for electrons": "an error in a change of 1.63 eV, against a bar of 0.50 and 1.60 for predicting no change"}}, "known_limit": "Against 12 measured cases on GaN and SiC, ten of this method's conduction edges were within about 0.8 eV, as often high as low. MgO's was about 3 eV too low, and that of an oxide of Al and Ti 1.5 eV too high. So a change in the barrier for electrons between insulators was no better than predicting none.", "caveats": ["By our own rule, a cell is partly crystallised if its cations' strongest Bragg peak is over half a perfect crystal's. Glassy ones have 0.15 to 0.4 of it, and some lie between.", "The hybrid's gaps of these glasses can miss those of real films by about 2 eV either way. Silica's is 9.9 eV against a measured 8.9 (Afanas'ev and Stesmans, 2000), and MgO's barriers on GaN are 2.3 eV for holes and 0.1 for electrons, against a measured 1.2 and 2.8 (Supardan and colleagues, 2019)."], "quench_ps": 13.8, "partly_crystallised": false, "density_g_cm3": 5.717, "optical_permittivity_zz": 3.377, "gap_ev": {"r2scan": 4.283, "hse06": 5.198, "dielectric_dependent_pbe0": 6.344, "dielectric_dependent_pbe0_with_vibrations": 6.043}, "cations": {"Al": {"anions_around": 4.519, "median_bond_angstrom": 1.806}, "Hf": {"anions_around": 6.444, "median_bond_angstrom": 2.126}}, "largest_force_left_ev_angstrom": 0.045, "structure_from_learned_potential": {"lattice_angstrom": [[11.424, 0.0, 0.0], [0.0, 11.424, 0.0], [0.0, 0.0, 11.424]], "sites_fractional": [["O", 0.0231, 0.0841, 0.8017], ["Al", 0.5881, 0.8538, 0.2795], ["Hf", 0.1454, 0.231, 0.797], ["Al", 0.3756, 0.7682, 0.2377], ["Hf", 0.2383, 0.8423, 0.495], ["O", 0.1235, 0.7605, 0.069], ["O", 0.4337, 0.0017, 0.8795], ["O", 0.2621, 0.7956, 0.8471], ["O", 0.7772, 0.4045, 0.8356], ["Hf", 0.7455, 0.3453, 0.452], ["O", 0.9473, 0.5147, 0.9567], ["Al", 0.9286, 0.4169, 0.8348], ["O", 0.68, 0.3306, 0.6163], ["N", 0.3634, 0.7037, 0.0913], ["Hf", 0.3588, 0.5069, 0.1385], ["Al", 0.4723, 0.6226, 0.4705], ["O", 0.7268, 0.7709, 0.3525], ["Al", 0.0381, 0.0549, 0.6537], ["N", 0.4442, 0.507, 0.9683], ["Hf", 0.9201, 0.4752, 0.2695], ["O", 0.2966, 0.9444, 0.047], ["O", 0.9922, 0.5936, 0.3792], ["O", 0.655, 0.2096, 0.2037], ["O", 0.4189, 0.3561, 0.2089], ["O", 0.9028, 0.9405, 0.3808], ["O", 0.8168, 0.5991, 0.1744], ["Hf", 0.662, 0.6092, 0.266], ["O", 0.2241, 0.2711, 0.3769], ["Hf", 0.3929, 0.1798, 0.8638], ["N", 0.0162, 0.2998, 0.9035], ["O", 0.7877, 0.5534, 0.616], ["O", 0.5997, 0.9524, 0.0234], ["Hf", 0.402, 0.2978, 0.3846], ["O", 0.1457, 0.4772, 0.5102], ["O", 0.8367, 0.9034, 0.1104], ["O", 0.3156, 0.6777, 0.5024], ["O", 0.7842, 0.1797, 0.4068], ["O", 0.4011, 0.4779, 0.4405], ["Al", 0.902, 0.0851, 0.4303], ["Hf", 0.4132, 0.8667, 0.7841], ["O", 0.045, 0.5575, 0.1465], ["O", 0.5321, 0.5511, 0.1707], ["Hf", 0.1027, 0.7039, 0.2807], ["Al", 0.5537, 0.9458, 0.554], ["Al", 0.054, 0.6303, 0.0037], ["O", 0.7476, 0.447, 0.3125], ["Al", 0.2605, 0.7968, 0.011], ["Al", 0.2062, 0.6619, 0.775], ["Hf", 0.7153, 0.7048, 0.539], ["O", 0.0487, 0.9807, 0.0319], ["O", 0.4875, 0.7215, 0.3376], ["O", 0.5791, 0.4859, 0.7757], ["O", 0.6177, 0.333, 0.0311], ["Al", 0.2984, 0.4771, 0.8955], ["O", 0.0585, 0.1991, 0.109], ["O", 0.1054, 0.927, 0.5984], ["Al", 0.7503, 0.2682, 0.0911], ["Al", 0.9766, 0.8454, 0.0745], ["O", 0.0901, 0.2061, 0.6199], ["O", 0.9681, 0.7934, 0.2249], ["O", 0.9262, 0.7245, 0.985], ["O", 0.0618, 0.3599, 0.259], ["Al", 0.4566, 0.9921, 0.0435], ["Al", 0.9707, 0.8723, 0.5141], ["O", 0.405, 0.2145, 0.549], ["Al", 0.1143, 0.2075, 0.2605], ["Al", 0.5559, 0.2267, 0.609], ["N", 0.7998, 0.1326, 0.022], ["O", 0.9138, 0.0266, 0.5726], ["O", 0.5176, 0.217, 0.758], ["O", 0.082, 0.7793, 0.4434], ["Hf", 0.989, 0.5816, 0.5768], ["O", 0.6238, 0.7537, 0.1552], ["Hf", 0.6141, 0.1106, 0.3564], ["O", 0.625, 0.5819, 0.4381], ["Al", 0.3386, 0.0802, 0.5937], ["Al", 0.6026, 0.4494, 0.9302], ["N", 0.4507, 0.1482, 0.291], ["O", 0.6844, 0.5811, 0.9731], ["O", 0.9875, 0.4542, 0.6983], ["O", 0.1043, 0.6733, 0.6661], ["O", 0.5274, 0.6559, 0.6132], ["Al", 0.8308, 0.866, 0.2663], ["O", 0.215, 0.1482, 0.9409], ["Al", 0.2621, 0.5456, 0.4369], ["Al", 0.5154, 0.2501, 0.1422], ["O", 0.3312, 0.5715, 0.7585], ["Al", 0.7249, 0.005, 0.0863], ["N", 0.2534, 0.8357, 0.3129], ["Al", 0.8285, 0.6059, 0.0206], ["O", 0.4458, 0.1535, 0.0403], ["O", 0.5072, 0.7291, 0.8455], ["O", 0.2499, 0.5805, 0.2839], ["O", 0.6948, 0.9767, 0.2509], ["Al", 0.185, 0.055, 0.06], ["O", 0.2097, 0.0909, 0.2111], ["O", 0.1668, 0.5867, 0.9034], ["Hf", 0.5323, 0.6746, 0.0235], ["O", 0.4534, 0.9097, 0.1981], ["O", 0.2797, 0.1177, 0.7298], ["O", 0.8719, 0.3628, 0.1224], ["O", 0.5791, 0.2866, 0.4277], ["Hf", 0.0823, 0.3134, 0.4792], ["O", 0.2732, 0.0246, 0.4628], ["O", 0.6048, 0.0919, 0.5477], ["Al", 0.7128, 0.4503, 0.7067], ["O", 0.5335, 0.9446, 0.4001], ["O", 0.2281, 0.4256, 0.0439], ["Al", 0.4828, 0.6022, 0.7494], ["O", 0.6577, 0.8497, 0.6034], ["O", 0.9221, 0.3865, 0.4549], ["O", 0.8894, 0.7457, 0.5593], ["Hf", 0.9628, 0.1294, 0.9679], ["O", 0.2884, 0.3356, 0.8275], ["Hf", 0.3369, 0.0115, 0.3002], ["Hf", 0.0525, 0.3784, 0.0681], ["O", 0.0244, 0.1637, 0.3818], ["N", 0.4051, 0.9281, 0.6198]]}, "structure_after_r2scan": {"lattice_angstrom": [[11.485, -0.234, 0.136], [-0.234, 11.278, 0.147], [0.136, 0.147, 11.434]], "sites_fractional": [["O", 0.0182, 0.0825, 0.8046], ["Al", 0.5783, 0.8548, 0.279], ["Hf", 0.1496, 0.2298, 0.7945], ["Al", 0.3618, 0.7446, 0.2494], ["Hf", 0.2272, 0.832, 0.5069], ["O", 0.1265, 0.7598, 0.0736], ["O", 0.4324, 0.0014, 0.8848], ["O", 0.2677, 0.7966, 0.8534], ["O", 0.7906, 0.4038, 0.8314], ["Hf", 0.7444, 0.3589, 0.466], ["O", 0.9488, 0.5146, 0.9595], ["Al", 0.9389, 0.4251, 0.832], ["O", 0.6757, 0.3183, 0.627], ["N", 0.3746, 0.7118, 0.0889], ["Hf", 0.3696, 0.508, 0.1279], ["Al", 0.4732, 0.6188, 0.4731], ["O", 0.7357, 0.761, 0.3586], ["Al", 0.0292, 0.0581, 0.6552], ["N", 0.4428, 0.5122, 0.9616], ["Hf", 0.9177, 0.4683, 0.2665], ["O", 0.2928, 0.9483, 0.0563], ["O", 0.9854, 0.5931, 0.3741], ["O", 0.6543, 0.2121, 0.2041], ["O", 0.4233, 0.3586, 0.2072], ["O", 0.8939, 0.9435, 0.3842], ["O", 0.8195, 0.5964, 0.1692], ["Hf", 0.6658, 0.607, 0.2657], ["O", 0.2236, 0.2732, 0.3739], ["Hf", 0.3905, 0.1785, 0.8687], ["N", 0.0212, 0.3026, 0.9002], ["O", 0.7811, 0.5286, 0.5928], ["O", 0.5921, 0.9217, 0.0163], ["Hf", 0.4021, 0.2963, 0.3863], ["O", 0.1425, 0.4851, 0.4983], ["O", 0.8343, 0.8974, 0.1066], ["O", 0.322, 0.6766, 0.4988], ["O", 0.7782, 0.1858, 0.4136], ["O", 0.3978, 0.476, 0.4375], ["Al", 0.8908, 0.0895, 0.4349], ["Hf", 0.4207, 0.8665, 0.7891], ["O", 0.0472, 0.5565, 0.1466], ["O", 0.5401, 0.5601, 0.1596], ["Hf", 0.0972, 0.7085, 0.2778], ["Al", 0.5511, 0.9374, 0.5532], ["Al", 0.0566, 0.6317, 0.0032], ["O", 0.7465, 0.4466, 0.314], ["Al", 0.265, 0.7993, 0.0157], ["Al", 0.2135, 0.6666, 0.7728], ["Hf", 0.7135, 0.697, 0.5364], ["O", 0.0473, 0.9816, 0.0311], ["O", 0.4882, 0.7182, 0.3358], ["O", 0.5878, 0.4875, 0.7822], ["O", 0.6186, 0.3376, 0.0307], ["Al", 0.2972, 0.4785, 0.8934], ["O", 0.056, 0.1968, 0.1097], ["O", 0.094, 0.9328, 0.5962], ["Al", 0.7473, 0.2661, 0.0851], ["Al", 0.9753, 0.8453, 0.0739], ["O", 0.0872, 0.2126, 0.6206], ["O", 0.9696, 0.804, 0.2272], ["O", 0.9332, 0.7266, 0.9813], ["O", 0.0627, 0.358, 0.2573], ["Al", 0.4552, 0.9866, 0.0471], ["Al", 0.9623, 0.8784, 0.5167], ["O", 0.399, 0.2101, 0.5487], ["Al", 0.1124, 0.2058, 0.2606], ["Al", 0.5497, 0.2227, 0.6049], ["N", 0.7921, 0.1273, 0.0174], ["O", 0.9048, 0.0285, 0.5771], ["O", 0.508, 0.2118, 0.7538], ["O", 0.0691, 0.7746, 0.4478], ["Hf", 0.003, 0.6023, 0.5666], ["O", 0.6384, 0.7617, 0.1649], ["Hf", 0.6138, 0.1132, 0.3585], ["O", 0.6194, 0.5729, 0.4359], ["Al", 0.3351, 0.0713, 0.5975], ["Al", 0.5955, 0.4616, 0.9394], ["N", 0.45, 0.1486, 0.2948], ["O", 0.6863, 0.5946, 0.9702], ["O", 0.9968, 0.4886, 0.7006], ["O", 0.1364, 0.6972, 0.6481], ["O", 0.5316, 0.6475, 0.6133], ["Al", 0.8277, 0.8679, 0.2668], ["O", 0.2153, 0.1505, 0.9435], ["Al", 0.2665, 0.5482, 0.4289], ["Al", 0.5145, 0.247, 0.1484], ["O", 0.3356, 0.5775, 0.7592], ["Al", 0.7192, 0.9902, 0.0802], ["N", 0.2474, 0.8297, 0.3187], ["Al", 0.8309, 0.6053, 0.0162], ["O", 0.4532, 0.1485, 0.0433], ["O", 0.5186, 0.7333, 0.8425], ["O", 0.2644, 0.5961, 0.2769], ["O", 0.6927, 0.9762, 0.2458], ["Al", 0.1815, 0.0564, 0.0639], ["O", 0.2061, 0.0911, 0.2139], ["O", 0.1638, 0.586, 0.899], ["Hf", 0.5487, 0.705, 0.0269], ["O", 0.4531, 0.9143, 0.1995], ["O", 0.2753, 0.1118, 0.7332], ["O", 0.8728, 0.3559, 0.1232], ["O", 0.5777, 0.2896, 0.4347], ["Hf", 0.0808, 0.315, 0.4723], ["O", 0.2749, 0.0132, 0.4659], ["O", 0.5963, 0.0877, 0.5489], ["Al", 0.714, 0.4399, 0.7108], ["O", 0.5347, 0.9408, 0.4008], ["O", 0.2305, 0.4268, 0.0423], ["Al", 0.4896, 0.6009, 0.7566], ["O", 0.6585, 0.8449, 0.5952], ["O", 0.9221, 0.3786, 0.4486], ["O", 0.8866, 0.7441, 0.5732], ["Hf", 0.9584, 0.1291, 0.9685], ["O", 0.2904, 0.3385, 0.8231], ["Hf", 0.3311, 0.006, 0.2982], ["Hf", 0.0543, 0.3778, 0.0663], ["O", 0.0213, 0.1611, 0.3842], ["N", 0.4026, 0.921, 0.6246]]}, "run_times": ["r²SCAN and HSE06 on the channel's crystal in our DFT code (8 atoms): 8 s on 16 vCPUs (Intel Xeon).", "melt, quench and vibrations of the glass with PET-MAD, 6 runs (118 atoms): 2,426 to 2,753 s each on 4 vCPUs (AMD EPYC).", "r²SCAN relaxation of the glass in our DFT code, 6 runs (118 atoms): 127 to 663 s each on 16 vCPUs (AMD EPYC, Intel Xeon).", "levels of the glass in our DFT code, once with HSE06 and twice with dielectric-dependent PBE0, 6 runs (118 atoms): 351 to 636 s each on 16 vCPUs (AMD EPYC, Intel Xeon).", "melt and quench of the insulator on the channel with PET-MAD, 10 runs (284 atoms): 878 to 2,027 s each on 16 vCPUs (AMD EPYC, Intel Xeon).", "r²SCAN relaxation of the stack in our DFT code, 10 runs (380 atoms): 196 to 618 s each on 16 vCPUs (AMD EPYC, Intel Xeon)."]}